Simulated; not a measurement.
{"formula": "Sr3BiV3O12", "space_group": "C2/m", "property": "spin–orbit splittings at the band edges", "method": {"name": "r²SCAN with spin–orbit coupling", "program": "dft", "known_error": "In our tests on 11 semiconductors with no atom heavier than tellurium, r²SCAN's split-off energies were typically 5% under the measured ones (in Carrier and Wei, arXiv:cond-mat/0403409), while its gaps are usually too narrow, and its spin splittings have had only one test against measurement (Sakano et al., arXiv:1205.3005)."}, "notes": ["The bands, and so the gap, were made self-consistent with spin–orbit coupling, with no atom moved.", "The crystal has an inversion, which with time reversal keeps every level twofold, so no band's spins are split.", "Coordinates of k are in the reciprocal axes of the conventional cell.", "The remaining notes are on the crystal's structure and ground state.", "With spin–orbit coupling a gap in r²SCAN is usually too narrow, so it needn't be nearer the real one than the gap without."], "caution": "The crystal's structure or ground state is in some doubt; see the notes after the results.", "structure": {"cell": {"a": 9.83, "b": 16.88, "c": 7.329, "beta": 117.1}, "sites": [["Sr", "4i", 0.194, 0, 0.6216], ["Sr", "8j", 0.2074, 0.3431, 0.5978], ["Bi", "4g", 0, 0.3163, 0], ["V", "4i", 0.396, 0, 0.2099], ["V", "8j", 0.0892, 0.168, 0.7855], ["O", "4i", 0.2595, 0, 0.9736], ["O", "4i", 0.3185, 0, 0.3772], ["O", "8j", 0.0225, 0.2511, 0.3201], ["O", "8j", 0.0005, 0.4127, 0.2418], ["O", "8j", 0.0274, 0.0896, 0.3163], ["O", "8j", 0.1582, 0.1842, 0.0411], ["O", "8j", 0.2415, 0.16, 0.7267]], "relaxed_in": "r²SCAN", "starting_structure": "a calculated one from the Materials Project"}, "values": {"r²SCAN_gap_without_the_coupling_eV": 3.39, "r²SCAN_gap_with_the_coupling_eV": 3.03, "valence_top_at": "near k = (0.73, 0.02, −0.4)", "conduction_bottom_at": "zone-boundary point k = (0, 0, 0.5)", "valence_spin_splitting_meV": 0, "valence_spin_splitting_coefficient_α_eV_Å": 0, "conduction_spin_splitting_meV": 0, "conduction_spin_splitting_coefficient_α_eV_Å": 0}, "ground_state": {"method": "r²SCAN", "program": "dft", "energy_above_hull_meV_per_atom": 77, "magnetic_order": "none"}, "notes_on_the_results": {"notes": ["Without the coupling, the conduction edge at the zone-boundary point k = (0, 0, 0.5) has three levels within 146 meV. With it, the second pair of levels there lies 195 meV higher than the first, and the third 524 meV higher. The closest fit to one threefold level has a split-off energy of 414 meV, with the reverse of the coupling's sign in p orbitals. That doesn't count as a value, since the fit misses one of the levels by 53 meV.", "Without the coupling, the valence edge isn't a threefold level that lies clear of the other bands, so it gets no split-off energy.", "The remaining notes are on the crystal's structure and ground state.", "The ground state's band edges weren't searched for again with spin–orbit coupling, so its gap with that may be too wide.", "Without spin–orbit coupling, a wide gap in r²SCAN of an oxide of Bi is typically within about 10% of the measured edge of absorption."]}, "run_times": {"this_property": ["r²SCAN+SOC single point with band energies (38 atoms, 24 k-points, with a search for the band edges over many further k-points): 53 s on 16 vCPUs (AMD EPYC)."]}}